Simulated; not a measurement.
{"fragment": "cyclo[CH(SiCl)CHCHCHCH]", "formula": "SiC5H5Cl", "face": "Mo₅Si₃(110)", "about": "Part of a network of reactions for the thermal atomic layer deposition of Mo5Si3 on itself. The slab was cut from the crystal at rev-vdW-DF2's lattice (a = 9.661, c = 4.905 Å), and is 6.8 Å thick, with its lowest 39% of atoms held and Si outermost. In rev-vdW-DF2 it had the lowest surface energy of 18 endings of 3 low-index faces that aren't polar, each in its smallest cell, at chemical potentials midway between those of the film's equilibria with its two neighbouring solids. In rev-vdW-DF2's tests of this slab with Cl, CO and an adatom, a finer k-mesh than the energies' moved an energy of adsorption by up to 0.01 eV (0.7%), a wider cell (where the site was the same) by 0.010 eV (0.5%), and more held layers by 0.11 eV (5.8%), where the percentages are of those energies' mean size.", "method": "Plane-wave PAW DFT. rev-vdW-DF2 made the structures and vibrations, from starts that learned potentials proposed, and r²SCAN+rVV10, optB88-vdW and RPBE are single points on those structures. optB88-vdW is close kin to rev-vdW-DF2, so their agreement shows little, and RPBE has no dispersion, so it binds large fragments too weakly. A star marks what is adsorbed. Each fragment is alone in its cell on a clean face, where a film that grows is crowded and rough. Energies are electronic, with no zero-point energy unless they say so. The slab is Mo30Si24, with its lowest 21 atoms held, in a cell of 1.01 nm² by 22.5 Å, with a dipole correction. Its k-mesh is 2×2 shifted for structures and 3×3 for energies, which are extrapolated from a Gaussian smearing of 0.2 eV. Each energy had a search for lower electronic states. rev-vdW-DF2's also tested for a magnet, and the other methods have spin only where it found one. Free molecules and solids were relaxed in rev-vdW-DF2 too, in cells and meshes of their own, and each method has one cutoff for them and the slab. Atoms count as bonded within 1.22 times the sum of their covalent radii plus 0.1 Å, and hollows of different stacking aren't told apart. Wavenumbers are with the slab held still, so by the reduced mass the stretch of a bond to one of its atoms is too low, by up to about half where that atom is much the lighter.", "search": "The learned potential PET-MAD relaxed 112 starts, which were made by docking it at random sites. It then tried 96 changes to the lowest. Another learned potential relaxed 144 more starts. DFT relaxed 5 of the proposed structures.", "known_errors": ["Against 9 binding energies of H, O and small molecules on Ru, Rh and Ir, derived from measurements, the mean absolute error was 0.33 eV (29% of the mean size) in rev-vdW-DF2, 0.49 (43%) in r²SCAN+rVV10, 0.33 (29%) in optB88-vdW and 0.29 (25%) in RPBE. In rev-vdW-DF2, all of them were too strong. RPBE's error is mostly that of NH₃ and two alkanes, which it binds too weakly or not at all. In rev-vdW-DF2, 7 differences between them of over 0.2 eV (0.61 on average) were 25% off, and 100% had the right sign. So rev-vdW-DF2 missed our pass mark (0.2 eV and 25%, with differences under 50% off and 85% right in sign). Trends between faces are barely tested. No measured case had a halogen, a precursor or a large ligand, or was on Mo or a compound.", "A random 75 early fragments were searched again, about three times as hard and from another seed. In rev-vdW-DF2 that found a state over 0.1 eV lower (3% of a mean formation energy) in 6 of them, by at most 0.8 eV. The larger ones among them had had about 50 to 65 starts on PET-MAD, where later ones have 112."], "first_starts_that_became_something_else_on_PET-MAD": {"cyclo[CH(Si)CHCHCHCH]* + Cl*": 17, "[Cl][Si]1[CH]2[CH][CH][CH][CH]21*": 16, "cyclo[CCHCH(SiCl)CHCH]* + H*": 2, "cyclo[CCH(SiCl)CHCHCH]* + H*": 1}, "formation_energy_eV": {"reaction": "HCl(g) + SiH4(g) + 5 CH4(g) → cyclo[CH(SiCl)CHCHCHCH]* + 10 H2(g)", "rev-vdW-DF2": 3.36, "r²SCAN+rVV10": 4.01, "optB88-vdW": 3.37, "RPBE": 5.32, "range": "1.96 eV, 49% of their mean size (0.65 eV without RPBE)", "signs": "agree"}, "in_rev-vdW-DF2": {"bonded": "Si to 1 Mo and 2 Si; C to 1 Si (×2)", "bonds_to_the_slab_Å": {"Si2–Si(s)": [2.45, 2.92], "Si2–Mo(s)": [2.48], "C9–Si(s)": [1.96], "C11–Si(s)": [1.93]}, "own_bonds_Å": {"Cl1–Si2": 2.1, "Si2–C3": 1.92, "C3–C5": 1.5, "C5–C7": 1.34, "C7–C9": 1.5, "C3–C11": 1.55, "C9–C11": 1.56}, "bader_charge_e": -1.14, "bader_charges_e": {"Cl1": -0.76, "Si2": 1.31, "C3": -0.6, "C5": -0.05, "C7": -0.04, "C9": -0.56, "C11": -0.59}, "work_function_eV": {"clean": 4.92, "with_it": 4.57}, "d_band_centre_of_the_bonded_atoms_when_clean_eV": -0.32, "largest_move_of_a_slab_atom_Å": 0.13, "poses_and_their_eV_above_it_on_the_structures_mesh": [["Si to 1 Mo and 2 Si; C to 1 Si (×2)", 0.0], ["Si to 2 Mo and 1 Si; C to 1 Si (×2)", 0.22], ["Si to 1 Mo and 1 Si; C to 1 Si (×2); C to 1 Mo (×2)", 0.23]], "structure_Å": "Cl1 0.00 0.00 2.59; Si2 -0.41 1.70 1.43; C3 -0.96 3.11 2.60; H4 -0.45 2.98 3.58; C5 -2.46 3.17 2.76; H6 -3.04 2.33 3.15; C7 -2.97 4.35 2.40; H8 -4.03 4.61 2.45; C9 -1.93 5.32 1.92; H10 -1.86 6.22 2.55; C11 -0.63 4.45 1.91; H12 0.24 4.96 2.35; Mo(s) -0.90 1.81 -1.00; Si(s) -0.31 4.26 0.01; Si(s) 1.49 2.50 0.11; Si(s) -2.20 5.89 0.07"}, "run_times": ["a search for a fragment's poses with the learned potential PET-MAD (66 atoms): 739 s on 16 vCPUs (Intel Xeon).", "relaxations with a learned potential, and not DFT (66 atoms): 31 s on one shared H100.", "rev-vdW-DF2 relaxation of a slab, 6 runs (54 to 66 atoms): 20 to 144 s each on 16 vCPUs (AMD EPYC, Intel Xeon).", "rev-vdW-DF2 single point on a slab, with a search for lower electronic states, 3 runs (54 to 66 atoms): 14 to 320 s each on 16 vCPUs (AMD EPYC, Intel Xeon).", "r²SCAN+rVV10 single point on a slab, with a search for lower electronic states, 2 runs (54 to 66 atoms): 105 to 187 s each on 16 vCPUs (Intel Xeon).", "optB88-vdW single point on a slab, with a search for lower electronic states, 2 runs (54 to 66 atoms): 19 to 122 s each on 16 vCPUs (AMD EPYC, Intel Xeon).", "RPBE single point on a slab, with a search for lower electronic states, 2 runs (54 to 66 atoms): 16 to 53 s each on 16 vCPUs (AMD EPYC, Intel Xeon).", "rev-vdW-DF2 force constants of an adsorbate by finite differences in the DFT code, 2 runs (66 atoms): 424 to 486 s each on 16 vCPUs (AMD EPYC)."]}